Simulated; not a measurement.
{"formula": "YSc2In", "space_group": "Immm", "property": "plasma frequency and Fermi velocity", "method": {"name": "r²SCAN", "program": "The DFT code and BoltzTraP2 26.3.1", "known_error": "In our tests on 28 metals, its plasma frequencies missed the measured ones by 13% in the median and were mostly too high, most of all in the magnets Fe and FeSn, at 1.7 and 2.6 times the measured."}, "notes": ["BoltzTraP2 interpolated the bands from 322 irreducible k-points. The sums over the Fermi surface are at 300 K, without spin–orbit coupling. The plasma frequency is Drude's, unscreened. All electrons are taken to have one mean free path λ, which isn't calculated. Correlations that make electrons heavier are left out."], "values": {"plasma_frequency_eV": 2.99, "rms_fermi_velocity_1e5_m_per_s": 3.11, "resistivity_times_mean_free_path_1e-16_ohm_m2": 18.1, "lowest_plasma_frequency_eV": 2.42, "highest_plasma_frequency_eV": 3.25, "resistivity_times_mean_free_path_along_best_axis_1e-16_ohm_m2": 15.2, "resistivity_times_mean_free_path_along_worst_axis_1e-16_ohm_m2": 25.1}, "structure": {"cell": {"a": 3.665, "b": 5.185, "c": 10.908}, "sites": [["Y", "2a", 0, 0, 0], ["Sc", "4j", 0.5, 0, 0.2754], ["In", "2c", 0.5, 0.5, 0]], "relaxed_in": "r²SCAN", "starting_structure": "a calculated one from the Alexandria database"}, "ground_state": {"method": "r²SCAN", "program": "dft", "energy_above_hull_meV_per_atom": 81, "magnetic_order": "none"}, "notes_on_the_results": {"notes": ["The plasma frequency is 3.25 eV along a, 3.22 along b and 2.42 along c, with a root mean square of 2.99. On their own k-mesh, these sums have 0.92 states per eV and atom at the Fermi level.", "The resistivity times λ is 15.2 × 10⁻¹⁶ Ω m² along b, 16.6 along a and 25.1 along c, with a harmonic mean of 18.1."]}, "run_times": {"this_property": ["r²SCAN single point with band energies, 3 runs (4 atoms, 432 k-points): from 19 s (bands at 112 k-points) to 28 s (bands at 322 k-points) on 4 vCPUs (Intel Xeon), summing to 67 s.", "BoltzTraP2, band interpolation and Boltzmann transport, 2 runs (4 atoms, 5 bands): 3 s (112 irreducible k-points) and 5 s (322 irreducible k-points) on 4 vCPUs (AMD EPYC).", "Together these used 5.0 vCPU-minutes."]}}